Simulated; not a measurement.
{"formula": "YTiO3", "space_group": "Pnma", "property": "Raman spectrum", "method": {"name": "harmonic modes at Γ, from force constants by displacements in r²SCAN+U", "program": "The DFT code, with our own scripts for the modes and their symmetries", "known_error": "In our tests on 11 magnets with a gap, ten of them with a U, half of 62 measured Raman lines were met within 1.2%, and nine in ten within 3.8%."}, "notes": ["Scattering by magnons is left out.", "The remaining notes are on the crystal's structure and ground state.", "r²SCAN+U can choose the wrong magnetic order, or give one to a crystal that really has none.", "A U can give moments to a compound with one d electron that really has none, as it does the metal SrVO₃, and VO₂, whose ions really pair."], "caution": "The crystal's structure or ground state is in some doubt; see the notes after the results.", "values": {"lines_allowed_by_symmetry": 24, "strongest_line_cm-1": null, "strongest_line_percent_of_area": null, "strongest_line_efficiency_1e-9_per_cm_per_sr": null, "total_efficiency_1e-9_per_cm_per_sr": null, "lines": [{"frequency_cm-1": 141, "symmetry": "B2g", "kinetic_energy_and_motion": "Y 92%"}, {"frequency_cm-1": 147, "symmetry": "Ag", "kinetic_energy_and_motion": "Y 93%"}, {"frequency_cm-1": 148, "symmetry": "B3g", "kinetic_energy_and_motion": "Y 90%"}, {"frequency_cm-1": 157, "symmetry": "B1g", "kinetic_energy_and_motion": "Y 80%, O 20%"}, {"frequency_cm-1": 164, "symmetry": "Ag", "kinetic_energy_and_motion": "Y 86%"}, {"frequency_cm-1": 217, "symmetry": "B2g", "kinetic_energy_and_motion": "Y 96%"}, {"frequency_cm-1": 239, "symmetry": "B1g", "kinetic_energy_and_motion": "O 90%"}, {"frequency_cm-1": 271, "symmetry": "Ag", "kinetic_energy_and_motion": "O 87%"}, {"frequency_cm-1": 283, "symmetry": "B3g", "kinetic_energy_and_motion": "O 96%"}, {"frequency_cm-1": 297, "symmetry": "B1g", "kinetic_energy_and_motion": "O 98%"}, {"frequency_cm-1": 305, "symmetry": "B2g", "kinetic_energy_and_motion": "O 96%"}, {"frequency_cm-1": 309, "symmetry": "Ag", "kinetic_energy_and_motion": "O 97%"}, {"frequency_cm-1": 322, "symmetry": "B2g", "kinetic_energy_and_motion": "O 93%"}, {"frequency_cm-1": 358, "symmetry": "B3g", "kinetic_energy_and_motion": "O 95%; stretches Ti–O"}, {"frequency_cm-1": 415, "symmetry": "Ag", "kinetic_energy_and_motion": "O 98%"}, {"frequency_cm-1": 443, "symmetry": "B3g", "kinetic_energy_and_motion": "O 100%"}, {"frequency_cm-1": 445, "symmetry": "Ag", "kinetic_energy_and_motion": "O 98%; stretches Ti–O"}, {"frequency_cm-1": 479, "symmetry": "B2g", "kinetic_energy_and_motion": "O 99%"}, {"frequency_cm-1": 484, "symmetry": "B1g", "kinetic_energy_and_motion": "O 96%; stretches Ti–O"}, {"frequency_cm-1": 511, "symmetry": "Ag", "kinetic_energy_and_motion": "O 99%; stretches Ti–O"}, {"frequency_cm-1": 522, "symmetry": "B2g", "kinetic_energy_and_motion": "O 100%"}, {"frequency_cm-1": 614, "symmetry": "B2g", "kinetic_energy_and_motion": "O 100%; stretches Ti–O"}, {"frequency_cm-1": 639, "symmetry": "B1g", "kinetic_energy_and_motion": "O 96%; stretches Ti–O"}, {"frequency_cm-1": 643, "symmetry": "B3g", "kinetic_energy_and_motion": "O 100%; stretches Ti–O"}], "optical_modes_by_where_symmetry_allows_them": {"Raman": "7Ag + 5B1g + 7B2g + 5B3g", "infrared": "9B1u + 7B2u + 9B3u", "neither Raman nor infrared": "8Au"}}, "structure": {"cell": {"a": 5.725, "b": 7.613, "c": 5.332}, "sites": [["Y", "4c", 0.0749, 0.25, 0.4769], ["Ti", "4a", 0, 0, 0], ["O", "4c", 0.4553, 0.25, 0.625], ["O", "8d", 0.1894, 0.5585, 0.6903]], "relaxed_in": "r²SCAN+U (U = 1.4 eV on Ti)", "starting_structure": "a measured one from the Crystallography Open Database"}, "ground_state": {"method": "r²SCAN+U", "program": "dft", "energy_above_hull_meV_per_atom": 0, "magnetic_order": "ferromagnetic"}, "notes_on_the_results": {"notes": ["The lines' areas aren't calculated. The DFT code gives a magnet's only in a GGA, and in PBEsol without a U this one has no gap, or almost none.", "A separate calculation of its harmonic spectrum, by frozen waves, found no imaginary mode at its own wavevectors.", "The remaining notes are on the crystal's structure and ground state.", "Only estimates put some other structures of this formula higher, so one may still be lower. They rest partly on a stored DFT result in the DFT code's r²SCAN+U+rVV10, shifted by a fit to the scale of the DFT code's r²SCAN+U, and partly on a structure that a learned potential relaxed, and DFT didn't."]}, "run_times": {"this_property": ["r²SCAN+U finite-difference Γ-point phonons with their ground state (20 atoms, 96 k-points, spin-polarised): 7.1 min on 16 vCPUs (AMD EPYC).", "PBEsol single point (20 atoms, 36 k-points, spin-polarised): 10 s on 4 vCPUs (AMD EPYC).", "Together these used 1.9 vCPU-hours."]}}